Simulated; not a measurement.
{"material": "amorphous Sn₀.₇Al₀.₃O₁.₈₅ on InGaAs₂", "family": "amorphous insulators on silicon, germanium and other cubic channels", "design": {"channel": "InGaAs2", "host": "Sn", "guest": "Al", "share": 0.3, "nitrogen": 0}, "what": "one periodic stack of amorphous Sn₀.₇Al₀.₃O₁.₈₅ and InGaAs₂(001), with two interfaces", "formula": "Al16Ga24In24Sn38As40O112", "method": "A stack is periodic, with two abrupt interfaces on InGaAs₂(001), and has no native oxide, interlayer, hydrogen or fixed charge. Both of the channel's faces end in Ga and In. The insulator has just enough extra anions to take the electrons of the faces' cut bonds. The channel is an unstrained, ordered cell of eight atoms, and not a random alloy. The insulator was melted and quenched between the faces by the learned potential PET-MAD, with every mass set to 25 u, under restraints that keep the channel whole, its back bonds free of anions, the anions apart and the film unpolarised. Then r²SCAN relaxed it for up to about eight steps at one k-point, with the channel's inner planes held, and lined up the two sides by the potentials at their atoms. The insulator's edges are medians over 6 cells of the glass alone, which PET-MAD quenched and r²SCAN relaxed. They are from PBE0 with 1/ε∞ of exact exchange, in one snapshot of PET-MAD's zero-point and 300 K vibrations. The channel's edges are HSE06's at r²SCAN's lattice, with the valence edge raised as spin–orbit coupling raises r²SCAN's. The code is our DFT code, but for the channel's lattice and spin–orbit shift and the glass's ε∞, which are VASP's.", "check_against_measurements": {"summary": "This method failed its check, against internal photoemission from one group on 12 channels and photoemission from seven groups on silicon. Between channels, a change in the insulator's conduction edge over the channel's valence edge was 0.68 eV off (root mean square), where 0.5 was allowed and predicting no change gives 0.70. A change of insulator was 0.69 eV off for electrons, against 0.64, and 0.87 for holes, against 0.92. Without silica, both were about twice as far off as predicting no change. Against internal photoemission, the conduction edges of insulators other than silica lay 0.5 eV too low on silicon, on average, and 0.5 eV too high on germanium. Barriers for holes were 0.7 eV too high on average, and Al₂O₃'s and HfO₂'s on silicon 0.9 to 2.3 eV too high. Nine of the alloy channels weren't compared, SiGe among them. The channel's gap, which the barrier for electrons subtracts, is unchecked, as are the density, the permittivity and the bonds.", "properties": {}}, "caveats": ["The potential feels no long-range field, and it sets where the ions near the interface end up, and so the interface's dipole. Melting eight pairs again in r²SCAN moved their mean barriers by up to 0.7 eV, and the standard errors leave that out.", "A stack has a gap if r²SCAN gives it over 0.3 eV at its one k-point. The others are averaged in, and the mean is unsound if they are the majority.", "By our own rule, a cell is partly crystallised if its cations' strongest Bragg peak is over half a perfect crystal's. Glassy ones have 0.15 to 0.4 of it, and some lie between.", "The hybrid's gaps of these glasses can miss those of real films by about 2 eV either way. Silica's is 9.9 eV against a measured 8.9 (Afanas'ev and Stesmans, 2000)."], "this_stack": {"electron_barrier_ev": null, "hole_barrier_ev": null, "r2scan_gap_at_one_k_point_ev": 0.106}, "mean_of_all_stacks": {"electron_barrier_ev": null, "hole_barrier_ev": null, "percent_with_a_gap": 40.0}, "partly_crystallised": false, "strongest_bragg_peak_of_the_cations": 0.158, "mean_atom_of_the_channel_faces": {"bonds_to_insulator_anions": 2.438, "bonds_to_insulator_cations": 0.312, "bonds_along_the_face": 0.0, "share_with_under_four_bonds": 0.0}, "largest_force_left_ev_angstrom": 0.13, "quench_ps": 13.8, "structure_from_learned_potential": {"lattice_angstrom": [[11.782, 0.0, 0.0], [0.0, 11.782, 0.0], [0.0, 0.0, 32.876]], "sites_fractional": [["Ga", 0.9904, 0.9925, 0.4493], ["In", 0.2583, 0.2735, 0.4493], ["Ga", 0.9851, 0.4809, 0.4412], ["In", 0.2603, 0.7607, 0.4356], ["Ga", 0.4738, 0.9738, 0.4586], ["In", 0.7617, 0.265, 0.4467], ["Ga", 0.4614, 0.5024, 0.4583], ["In", 0.7724, 0.7745, 0.4602], ["As", 0.1134, 0.3682, 0.398], ["As", 0.3836, 0.1231, 0.4079], ["As", 0.1067, 0.8776, 0.4], ["As", 0.3915, 0.6214, 0.3976], ["As", 0.5998, 0.3746, 0.4067], ["As", 0.8814, 0.1238, 0.4026], ["As", 0.6105, 0.8684, 0.4099], ["As", 0.8768, 0.6305, 0.4058], ["Ga", 0.9948, 0.2446, 0.3572], ["In", 0.2511, 0.0047, 0.36], ["Ga", 0.9958, 0.7448, 0.3588], ["In", 0.2491, 0.4995, 0.3573], ["Ga", 0.501, 0.2448, 0.3606], ["In", 0.741, 0.9944, 0.3619], ["Ga", 0.5059, 0.7529, 0.3589], ["In", 0.7423, 0.4973, 0.3617], ["As", 0.1151, 0.125, 0.3136], ["As", 0.385, 0.375, 0.3136], ["As", 0.1151, 0.625, 0.3136], ["As", 0.385, 0.875, 0.3136], ["As", 0.6151, 0.125, 0.3136], ["As", 0.885, 0.375, 0.3136], ["As", 0.6151, 0.625, 0.3136], ["As", 0.885, 0.875, 0.3136], ["Ga", 0.0, 0.0, 0.2688], ["In", 0.25, 0.25, 0.2688], ["Ga", 0.0, 0.5, 0.2688], ["In", 0.25, 0.75, 0.2688], ["Ga", 0.5, 0.0, 0.2688], ["In", 0.75, 0.25, 0.2688], ["Ga", 0.5, 0.5, 0.2688], ["In", 0.75, 0.75, 0.2688], ["As", 0.1151, 0.375, 0.224], ["As", 0.385, 0.125, 0.224], ["As", 0.1151, 0.875, 0.224], ["As", 0.385, 0.625, 0.224], ["As", 0.6151, 0.375, 0.224], ["As", 0.885, 0.125, 0.224], ["As", 0.6151, 0.875, 0.224], ["As", 0.885, 0.625, 0.224], ["Ga", 0.0, 0.25, 0.1792], ["In", 0.25, 0.0, 0.1792], ["Ga", 0.0, 0.75, 0.1792], ["In", 0.25, 0.5, 0.1792], ["Ga", 0.5, 0.25, 0.1792], ["In", 0.75, 0.0, 0.1792], ["Ga", 0.5, 0.75, 0.1792], ["In", 0.75, 0.5, 0.1792], ["As", 0.1151, 0.125, 0.1344], ["As", 0.385, 0.375, 0.1344], ["As", 0.1151, 0.625, 0.1344], ["As", 0.385, 0.875, 0.1344], ["As", 0.6151, 0.125, 0.1344], ["As", 0.885, 0.375, 0.1344], ["As", 0.6151, 0.625, 0.1344], ["As", 0.885, 0.875, 0.1344], ["Ga", 0.0027, 0.9989, 0.0901], ["In", 0.254, 0.2481, 0.0868], ["Ga", 0.0004, 0.502, 0.0851], ["In", 0.2553, 0.7381, 0.088], ["Ga", 0.506, 0.997, 0.0912], ["In", 0.757, 0.2478, 0.0887], ["Ga", 0.5052, 0.4918, 0.0907], ["In", 0.7589, 0.741, 0.089], ["As", 0.1257, 0.3749, 0.0398], ["As", 0.3997, 0.1178, 0.0445], ["As", 0.1164, 0.8717, 0.0462], ["As", 0.3874, 0.6017, 0.0456], ["As", 0.6263, 0.3781, 0.0435], ["As", 0.9034, 0.1316, 0.0452], ["As", 0.6225, 0.8757, 0.0477], ["As", 0.8896, 0.6325, 0.0391], ["Ga", 0.0486, 0.2175, 0.9941], ["In", 0.275, 0.9734, 0.0051], ["Ga", 0.9877, 0.8127, 0.9904], ["In", 0.2737, 0.4721, 0.9887], ["Ga", 0.5046, 0.2585, 0.0007], ["In", 0.7628, 0.0026, 0.006], ["Ga", 0.5115, 0.7318, 0.0092], ["In", 0.742, 0.5159, 0.9935], ["O", 0.3891, 0.1019, 0.5867], ["Sn", 0.225, 0.8356, 0.7135], ["O", 0.6931, 0.8106, 0.5882], ["O", 0.9491, 0.2472, 0.8619], ["Sn", 0.0602, 0.3328, 0.9049], ["O", 0.2148, 0.7317, 0.8866], ["Al", 0.9826, 0.0761, 0.5767], ["O", 0.7337, 0.3794, 0.7177], ["O", 0.5489, 0.2571, 0.5519], ["O", 0.064, 0.6303, 0.6223], ["O", 0.8795, 0.8089, 0.6352], ["O", 0.2624, 0.8218, 0.5726], ["Sn", 0.3313, 0.6636, 0.788], ["Sn", 0.3791, 0.2493, 0.5547], ["O", 0.596, 0.0213, 0.7349], ["O", 0.2489, 0.5159, 0.6254], ["O", 0.3233, 0.1131, 0.9097], ["O", 0.2851, 0.6071, 0.5569], ["Sn", 0.3262, 0.7754, 0.9305], ["Sn", 0.9075, 0.7902, 0.6943], ["O", 0.3944, 0.3236, 0.6228], ["Sn", 0.2261, 0.6993, 0.6227], ["Al", 0.964, 0.6214, 0.9198], ["Al", 0.1043, 0.482, 0.6164], ["Sn", 0.3458, 0.7428, 0.5232], ["Al", 0.8479, 0.1505, 0.7778], ["Sn", 0.2388, 0.5234, 0.8912], ["Al", 0.4138, 0.3732, 0.6774], ["O", 0.0365, 0.8489, 0.8306], ["O", 0.312, 0.1775, 0.504], ["O", 0.9055, 0.6738, 0.8718], ["Sn", 0.656, 0.3728, 0.7711], ["Sn", 0.1509, 0.1423, 0.7618], ["Sn", 0.4619, 0.6536, 0.688], ["O", 0.0742, 0.1948, 0.7064], ["O", 0.9766, 0.3028, 0.9559], ["Sn", 0.8725, 0.8342, 0.8473], ["Sn", 0.2324, 0.2593, 0.6338], ["O", 0.3943, 0.8112, 0.9854], ["O", 0.884, 0.9023, 0.4697], ["Sn", 0.3608, 0.0681, 0.8473], ["O", 0.2125, 0.5518, 0.7556], ["O", 0.9571, 0.0752, 0.6287], ["O", 0.8116, 0.5531, 0.639], ["O", 0.3632, 0.8672, 0.4768], ["O", 0.8833, 0.6371, 0.7213], ["O", 0.3899, 0.3408, 0.9769], ["O", 0.0442, 0.5188, 0.4914], ["Sn", 0.7832, 0.9409, 0.6053], ["O", 0.82, 0.4192, 0.5524], ["Al", 0.4174, 0.277, 0.7603], ["O", 0.4331, 0.2253, 0.8579], ["Al", 0.623, 0.1312, 0.5306], ["O", 0.8186, 0.1458, 0.7264], ["Al", 0.448, 0.3673, 0.8388], ["O", 0.1611, 0.3763, 0.8562], ["O", 0.1997, 0.1105, 0.82], ["O", 0.833, 0.7365, 0.798], ["O", 0.0669, 0.7509, 0.714], ["O", 0.4432, 0.6883, 0.8312], ["O", 0.0226, 0.7272, 0.9483], ["O", 0.1822, 0.8676, 0.6464], ["O", 0.5987, 0.4772, 0.4898], ["O", 0.8847, 0.9828, 0.8791], ["O", 0.5541, 0.0469, 0.4964], ["O", 0.5671, 0.5239, 0.5662], ["Sn", 0.5979, 0.0535, 0.7972], ["O", 0.1553, 0.1095, 0.978], ["O", 0.2365, 0.793, 0.7723], ["Sn", 0.404, 0.5074, 0.5959], ["Sn", 0.036, 0.0926, 0.8537], ["O", 0.4273, 0.0323, 0.7872], ["Sn", 0.6518, 0.7307, 0.9204], ["O", 0.22, 0.674, 0.4883], ["O", 0.0986, 0.0831, 0.4722], ["O", 0.0627, 0.515, 0.9058], ["O", 0.1104, 0.1708, 0.9016], ["O", 0.9134, 0.9428, 0.9723], ["Sn", 0.3797, 0.2762, 0.9184], ["O", 0.5344, 0.0014, 0.8526], ["O", 0.0292, 0.4665, 0.7037], ["O", 0.209, 0.0927, 0.6454], ["O", 0.3173, 0.4383, 0.4667], ["O", 0.9872, 0.2043, 0.5465], ["Sn", 0.1452, 0.1601, 0.5232], ["O", 0.2215, 0.3753, 0.9313], ["O", 0.3943, 0.4266, 0.8847], ["O", 0.6187, 0.6573, 0.9768], ["Sn", 0.2072, 0.4999, 0.5149], ["O", 0.7143, 0.3755, 0.9445], ["Al", 0.811, 0.2942, 0.8508], ["O", 0.5545, 0.2201, 0.778], ["O", 0.8395, 0.5599, 0.94], ["O", 0.2151, 0.2458, 0.5743], ["O", 0.2442, 0.9224, 0.9462], ["O", 0.3568, 0.4142, 0.5457], ["O", 0.5716, 0.4202, 0.8186], ["O", 0.7089, 0.6828, 0.5056], ["Sn", 0.6609, 0.3885, 0.5361], ["O", 0.1503, 0.9939, 0.7246], ["O", 0.7594, 0.8346, 0.7227], ["O", 0.6468, 0.0631, 0.579], ["O", 0.3199, 0.1727, 0.7412], ["O", 0.2666, 0.3383, 0.6879], ["O", 0.6436, 0.619, 0.715], ["O", 0.4512, 0.641, 0.7471], ["O", 0.4893, 0.7895, 0.9064], ["O", 0.7296, 0.8645, 0.9431], ["Sn", 0.9689, 0.3752, 0.5257], ["Sn", 0.0508, 0.594, 0.7397], ["Sn", 0.8611, 0.5737, 0.8232], ["O", 0.377, 0.901, 0.704], ["O", 0.3013, 0.5998, 0.9423], ["Sn", 0.6841, 0.7155, 0.7635], ["O", 0.5392, 0.2136, 0.947], ["O", 0.4824, 0.3587, 0.7235], ["O", 0.4391, 0.9205, 0.6179], ["O", 0.6493, 0.5829, 0.8936], ["Sn", 0.7729, 0.5255, 0.6947], ["O", 0.7057, 0.235, 0.8789], ["O", 0.8244, 0.4433, 0.8625], ["Sn", 0.5359, 0.783, 0.6059], ["O", 0.7359, 0.5452, 0.783], ["O", 0.9253, 0.9582, 0.6992], ["Sn", 0.8779, 0.6579, 0.5953], ["O", 0.0894, 0.3485, 0.6429], ["O", 0.455, 0.6348, 0.4892], ["O", 0.5952, 0.84, 0.7891], ["O", 0.5686, 0.7615, 0.6637], ["O", 0.1337, 0.3225, 0.4991], ["Al", 0.1867, 0.0573, 0.9267], ["O", 0.3487, 0.3614, 0.7971], ["O", 0.9917, 0.1151, 0.7926], ["O", 0.6963, 0.8061, 0.8643], ["O", 0.7929, 0.2829, 0.7973], ["O", 0.764, 0.0414, 0.7998], ["O", 0.7155, 0.2337, 0.5072], ["Sn", 0.4278, 0.0447, 0.7239], ["O", 0.3192, 0.9039, 0.852], ["Al", 0.1132, 0.3447, 0.7029], ["O", 0.1229, 0.9737, 0.8858], ["Sn", 0.7502, 0.0041, 0.7103], ["Al", 0.6845, 0.2277, 0.9304], ["O", 0.0826, 0.4541, 0.5638], ["O", 0.2518, 0.5644, 0.8315], ["O", 0.8931, 0.3717, 0.4681], ["Al", 0.5797, 0.6283, 0.5206], ["O", 0.1289, 0.0307, 0.5657], ["O", 0.2861, 0.6935, 0.6835], ["Sn", 0.5305, 0.0635, 0.6239], ["Sn", 0.5192, 0.8292, 0.8456], ["Al", 0.7458, 0.4806, 0.9077], ["O", 0.4046, 0.6739, 0.6172], ["O", 0.5043, 0.7503, 0.5474], ["Sn", 0.2652, 0.9724, 0.603], ["Sn", 0.0558, 0.0504, 0.6756], ["O", 0.1314, 0.3179, 0.7602], ["O", 0.4677, 0.1357, 0.6726], ["O", 0.4696, 0.502, 0.658], ["O", 0.0081, 0.5336, 0.7956], ["O", 0.6903, 0.0043, 0.6525], ["Sn", 0.1856, 0.4304, 0.8004], ["Al", 0.1695, 0.8531, 0.8578], ["O", 0.7542, 0.0989, 0.949], ["O", 0.8756, 0.9867, 0.5601], ["Al", 0.8225, 0.9743, 0.9284]]}, "structure_after_r2scan": {"lattice_angstrom": [[11.782, 0.0, 0.0], [0.0, 11.782, 0.0], [0.0, 0.0, 32.876]], "sites_fractional": [["Ga", 0.99, 0.993, 0.4513], ["In", 0.2559, 0.2811, 0.4501], ["Ga", 0.9828, 0.4857, 0.442], ["In", 0.2597, 0.7654, 0.4366], ["Ga", 0.4714, 0.9807, 0.4594], ["In", 0.7632, 0.2672, 0.4477], ["Ga", 0.4571, 0.512, 0.4596], ["In", 0.7731, 0.7756, 0.4621], ["As", 0.1105, 0.372, 0.3987], ["As", 0.3821, 0.1275, 0.4086], ["As", 0.1057, 0.8801, 0.4006], ["As", 0.3903, 0.6246, 0.3982], ["As", 0.601, 0.3748, 0.4072], ["As", 0.8815, 0.1243, 0.4038], ["As", 0.6102, 0.8715, 0.4111], ["As", 0.8745, 0.633, 0.406], ["Ga", 0.9949, 0.2442, 0.3579], ["In", 0.2521, 0.0053, 0.3604], ["Ga", 0.9959, 0.7456, 0.3591], ["In", 0.2491, 0.4997, 0.3576], ["Ga", 0.5011, 0.246, 0.3608], ["In", 0.7416, 0.9949, 0.3624], ["Ga", 0.5078, 0.755, 0.3595], ["In", 0.7426, 0.497, 0.362], ["As", 0.1151, 0.125, 0.3136], ["As", 0.385, 0.375, 0.3136], ["As", 0.1151, 0.625, 0.3136], ["As", 0.385, 0.875, 0.3136], ["As", 0.6151, 0.125, 0.3136], ["As", 0.885, 0.375, 0.3136], ["As", 0.6151, 0.625, 0.3136], ["As", 0.885, 0.875, 0.3136], ["Ga", 0.0, 0.0, 0.2688], ["In", 0.25, 0.25, 0.2688], ["Ga", 0.0, 0.5, 0.2688], ["In", 0.25, 0.75, 0.2688], ["Ga", 0.5, 0.0, 0.2688], ["In", 0.75, 0.25, 0.2688], ["Ga", 0.5, 0.5, 0.2688], ["In", 0.75, 0.75, 0.2688], ["As", 0.1151, 0.375, 0.224], ["As", 0.385, 0.125, 0.224], ["As", 0.1151, 0.875, 0.224], ["As", 0.385, 0.625, 0.224], ["As", 0.6151, 0.375, 0.224], ["As", 0.885, 0.125, 0.224], ["As", 0.6151, 0.875, 0.224], ["As", 0.885, 0.625, 0.224], ["Ga", 0.0, 0.25, 0.1792], ["In", 0.25, 0.0, 0.1792], ["Ga", 0.0, 0.75, 0.1792], ["In", 0.25, 0.5, 0.1792], ["Ga", 0.5, 0.25, 0.1792], ["In", 0.75, 0.0, 0.1792], ["Ga", 0.5, 0.75, 0.1792], ["In", 0.75, 0.5, 0.1792], ["As", 0.1151, 0.125, 0.1344], ["As", 0.385, 0.375, 0.1344], ["As", 0.1151, 0.625, 0.1344], ["As", 0.385, 0.875, 0.1344], ["As", 0.6151, 0.125, 0.1344], ["As", 0.885, 0.375, 0.1344], ["As", 0.6151, 0.625, 0.1344], ["As", 0.885, 0.875, 0.1344], ["Ga", 0.9998, 0.9999, 0.0892], ["In", 0.2521, 0.2508, 0.0875], ["Ga", 0.9965, 0.5006, 0.0872], ["In", 0.2504, 0.744, 0.0874], ["Ga", 0.5042, 0.9992, 0.0916], ["In", 0.7544, 0.2498, 0.0879], ["Ga", 0.5029, 0.4956, 0.0904], ["In", 0.7611, 0.739, 0.0883], ["As", 0.1191, 0.3768, 0.0417], ["As", 0.4021, 0.1257, 0.045], ["As", 0.1036, 0.8688, 0.044], ["As", 0.3841, 0.6088, 0.0449], ["As", 0.6257, 0.3857, 0.0429], ["As", 0.8948, 0.1276, 0.0432], ["As", 0.6217, 0.8792, 0.0485], ["As", 0.9004, 0.6311, 0.0408], ["Ga", 0.0372, 0.2248, 0.9959], ["In", 0.264, 0.9889, 0.0098], ["Ga", 0.0464, 0.8782, 0.9694], ["In", 0.2649, 0.4793, 0.9913], ["Ga", 0.5005, 0.2695, 0.0014], ["In", 0.7561, 1.0, 0.0009], ["Ga", 0.5045, 0.7457, 0.0102], ["In", 0.7462, 0.5279, 0.995], ["O", 0.3844, 0.1161, 0.5889], ["Sn", 0.2203, 0.8493, 0.7141], ["O", 0.69, 0.8226, 0.591], ["O", 0.9409, 0.2649, 0.8631], ["Sn", 0.0512, 0.3478, 0.9068], ["O", 0.2104, 0.7486, 0.8875], ["Al", 0.9789, 0.0886, 0.5786], ["O", 0.729, 0.3954, 0.7189], ["O", 0.5449, 0.2671, 0.5527], ["O", 0.0627, 0.6425, 0.6233], ["O", 0.878, 0.8235, 0.6368], ["O", 0.2613, 0.8348, 0.5742], ["Sn", 0.3288, 0.6803, 0.7901], ["Sn", 0.375, 0.2604, 0.5545], ["O", 0.5895, 0.0334, 0.7359], ["O", 0.2472, 0.5269, 0.6274], ["O", 0.3164, 0.1186, 0.9126], ["O", 0.2805, 0.6196, 0.5594], ["Sn", 0.3206, 0.7845, 0.9315], ["Sn", 0.9025, 0.8057, 0.696], ["O", 0.3946, 0.338, 0.6251], ["Sn", 0.2251, 0.7108, 0.623], ["Al", 0.9594, 0.6385, 0.9198], ["Al", 0.103, 0.4936, 0.6173], ["Sn", 0.3431, 0.7525, 0.5245], ["Al", 0.8416, 0.17, 0.777], ["Sn", 0.234, 0.5312, 0.8928], ["Al", 0.4111, 0.3877, 0.6793], ["O", 0.0337, 0.8604, 0.8306], ["O", 0.3081, 0.1848, 0.5053], ["O", 0.9018, 0.6885, 0.8711], ["Sn", 0.6459, 0.3874, 0.7712], ["Sn", 0.1449, 0.158, 0.7626], ["Sn", 0.4579, 0.6689, 0.6892], ["O", 0.0685, 0.2097, 0.7078], ["O", 0.9694, 0.3149, 0.9576], ["Sn", 0.8708, 0.8489, 0.847], ["Sn", 0.2328, 0.2718, 0.6348], ["O", 0.3866, 0.8283, 0.985], ["O", 0.887, 0.9006, 0.4729], ["Sn", 0.3538, 0.0801, 0.8482], ["O", 0.2093, 0.568, 0.7575], ["O", 0.953, 0.0883, 0.6307], ["O", 0.8145, 0.5677, 0.64], ["O", 0.3612, 0.873, 0.4777], ["O", 0.8798, 0.651, 0.7225], ["O", 0.3783, 0.3454, 0.9796], ["O", 0.0412, 0.5267, 0.4922], ["Sn", 0.7781, 0.9548, 0.6069], ["O", 0.8174, 0.4269, 0.5537], ["Al", 0.4104, 0.2908, 0.7619], ["O", 0.4221, 0.236, 0.8598], ["Al", 0.6184, 0.1401, 0.5314], ["O", 0.8124, 0.1645, 0.7256], ["Al", 0.4415, 0.3782, 0.8409], ["O", 0.1524, 0.3919, 0.8572], ["O", 0.1924, 0.1252, 0.8208], ["O", 0.8246, 0.7524, 0.7987], ["O", 0.0624, 0.7658, 0.715], ["O", 0.4384, 0.7065, 0.834], ["O", 0.0167, 0.7488, 0.9451], ["O", 0.179, 0.8804, 0.6479], ["O", 0.5936, 0.4855, 0.4915], ["O", 0.88, 0.0074, 0.8734], ["O", 0.5478, 0.054, 0.4985], ["O", 0.5641, 0.5312, 0.5683], ["Sn", 0.5912, 0.0656, 0.798], ["O", 0.1523, 0.1243, 0.9796], ["O", 0.2337, 0.8076, 0.7731], ["Sn", 0.402, 0.5181, 0.5976], ["Sn", 0.0291, 0.1107, 0.8539], ["O", 0.4203, 0.0441, 0.7884], ["Sn", 0.6558, 0.7547, 0.9242], ["O", 0.217, 0.6813, 0.4899], ["O", 0.0947, 0.0849, 0.4754], ["O", 0.0574, 0.5289, 0.908], ["O", 0.1045, 0.1871, 0.902], ["O", 0.9418, 0.9894, 0.9592], ["Sn", 0.3717, 0.2844, 0.9209], ["O", 0.5292, 0.0151, 0.8536], ["O", 0.0281, 0.4812, 0.7044], ["O", 0.2061, 0.1062, 0.6475], ["O", 0.3143, 0.4449, 0.4692], ["O", 0.9839, 0.2156, 0.5486], ["Sn", 0.1407, 0.1694, 0.5243], ["O", 0.2146, 0.3852, 0.9325], ["O", 0.3896, 0.4356, 0.8872], ["O", 0.6201, 0.6787, 0.9785], ["Sn", 0.2046, 0.5108, 0.5158], ["O", 0.7068, 0.3943, 0.9425], ["Al", 0.803, 0.3123, 0.8509], ["O", 0.5469, 0.2323, 0.7794], ["O", 0.8337, 0.5801, 0.94], ["O", 0.2128, 0.2569, 0.5757], ["O", 0.204, 0.9232, 0.9517], ["O", 0.3516, 0.4258, 0.5479], ["O", 0.5638, 0.432, 0.8198], ["O", 0.7055, 0.6896, 0.5085], ["Sn", 0.6596, 0.3964, 0.5365], ["O", 0.146, 0.0081, 0.7263], ["O", 0.7542, 0.8491, 0.7242], ["O", 0.6416, 0.0746, 0.5806], ["O", 0.3147, 0.1861, 0.7429], ["O", 0.2649, 0.35, 0.6897], ["O", 0.6407, 0.6328, 0.7149], ["O", 0.4514, 0.6635, 0.7492], ["O", 0.4894, 0.8087, 0.9092], ["O", 0.7439, 0.8911, 0.9455], ["Sn", 0.9671, 0.385, 0.5266], ["Sn", 0.0483, 0.6089, 0.7401], ["Sn", 0.8545, 0.5894, 0.8229], ["O", 0.3719, 0.9151, 0.7052], ["O", 0.2948, 0.6111, 0.9432], ["Sn", 0.6761, 0.7297, 0.7637], ["O", 0.5323, 0.2306, 0.9464], ["O", 0.4781, 0.3755, 0.7263], ["O", 0.4355, 0.9344, 0.6196], ["O", 0.6471, 0.6118, 0.8937], ["Sn", 0.7703, 0.5396, 0.695], ["O", 0.6962, 0.2498, 0.8771], ["O", 0.8155, 0.4613, 0.8626], ["Sn", 0.5316, 0.7967, 0.6072], ["O", 0.7253, 0.5617, 0.7846], ["O", 0.9218, 0.9732, 0.702], ["Sn", 0.8807, 0.6736, 0.5966], ["O", 0.0893, 0.3607, 0.6442], ["O", 0.4496, 0.6408, 0.4924], ["O", 0.5937, 0.8545, 0.7919], ["O", 0.5627, 0.7787, 0.6654], ["O", 0.1301, 0.3301, 0.5006], ["Al", 0.1756, 0.0731, 0.9282], ["O", 0.3422, 0.3735, 0.7993], ["O", 0.9848, 0.1343, 0.7928], ["O", 0.6983, 0.8322, 0.8683], ["O", 0.7862, 0.3007, 0.7973], ["O", 0.7575, 0.0572, 0.7967], ["O", 0.7123, 0.241, 0.5085], ["Sn", 0.4221, 0.0587, 0.7251], ["O", 0.3113, 0.9189, 0.8537], ["Al", 0.1107, 0.3587, 0.7032], ["O", 0.1149, 0.9897, 0.8864], ["Sn", 0.7456, 0.0195, 0.7124], ["Al", 0.6769, 0.2466, 0.9289], ["O", 0.0798, 0.4652, 0.5651], ["O", 0.2516, 0.5773, 0.8335], ["O", 0.8914, 0.3768, 0.4694], ["Al", 0.5758, 0.6347, 0.5225], ["O", 0.1252, 0.0426, 0.5683], ["O", 0.2824, 0.7064, 0.6847], ["Sn", 0.5258, 0.078, 0.6253], ["Sn", 0.5226, 0.8424, 0.8486], ["Al", 0.7377, 0.5039, 0.9077], ["O", 0.4028, 0.6853, 0.619], ["O", 0.5015, 0.7595, 0.5493], ["Sn", 0.2609, 0.9853, 0.6046], ["Sn", 0.0519, 0.0648, 0.6773], ["O", 0.1285, 0.3336, 0.7612], ["O", 0.4636, 0.1499, 0.6742], ["O", 0.4676, 0.5162, 0.6606], ["O", 0.0022, 0.5491, 0.7958], ["O", 0.6868, 0.0189, 0.6543], ["Sn", 0.1803, 0.4463, 0.8017], ["Al", 0.164, 0.8692, 0.8587], ["O", 0.7491, 0.1204, 0.9473], ["O", 0.8719, 0.9993, 0.5622], ["Al", 0.8286, 0.008, 0.9245]]}, "definitions": "The barrier for holes is the channel's valence edge less the insulator's, and that for electrons is the insulator's conduction edge less the channel's. By our own rule, the glass's valence edge passes over one filled level for every 20 anions, which in oxides usually puts it 0.2 to 0.7 eV under the highest, and with nitrogen can put it further. Its conduction edge passes over up to as many empty levels that are spread over fewer than ten atoms.", "notes_on_the_results": {"why_null": "Most of this design's stacks have no gap, so charge can cross their interfaces and pin the line-up. The mean barriers are left null, as are those of each stack with no gap."}, "run_times": ["r²SCAN and HSE06 on the channel's crystal in our DFT code (8 atoms): 279 s on 16 vCPUs (AMD EPYC).", "melt, quench and vibrations of the glass with PET-MAD, 6 runs (114 atoms): 1,437 to 2,734 s each on 4 vCPUs (AMD EPYC, Intel Xeon).", "r²SCAN relaxation of the glass in our DFT code, 6 runs (114 atoms): 235 to 470 s each on 16 vCPUs (AMD EPYC, Intel Xeon).", "levels of the glass in our DFT code, once with HSE06 and twice with dielectric-dependent PBE0, 6 runs (114 atoms): 297 to 503 s each on 16 vCPUs (AMD EPYC, Intel Xeon).", "melt and quench of the insulator on the channel with PET-MAD, 10 runs (254 atoms): 632 to 1,002 s each on 16 vCPUs (Intel Xeon).", "r²SCAN relaxation of the stack in our DFT code, 10 runs (254 atoms): 338 to 625 s each on 16 vCPUs (AMD EPYC, Intel Xeon)."]}